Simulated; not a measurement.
{"formula": "BaMoO4", "space_group": "I4_1/a", "property": "the gap, split-off energies, and Rashba and valley splittings of an insulator", "method": {"name": "a study of the band edges with spin–orbit coupling, starting from the crystal as relaxed in r²SCAN", "program": "dft", "settings": {"functional": "r2SCAN"}, "run_in": "r²SCAN with spin–orbit coupling", "as_run": ["The DFT code calculated the crystal again in r²SCAN with spin–orbit coupling, self-consistently and with no atom moved."], "in_general": "The DFT code finds the band edges self-consistently with spin–orbit coupling, on the ground state's structure. A Rashba or other linear coefficient is half the slope at which the spins' branches part, from where time reversal joins them. In r²SCAN, split-off energies lie typically 5% under the measurements in Carrier and Wei (arXiv:cond-mat/0403409). One giant Rashba splitting matches Sakano's photoemission (arXiv:1205.3005). The gaps are too narrow. The DFT code gives the levels and spins. Our own scripts take their differences and slopes, and take the crystal field out of a split-off energy by Hopfield's model."}, "notes": ["The DFT code calculated the crystal again in r²SCAN with spin–orbit coupling, self-consistently and with no atom moved.", "The crystal has an inversion, which with time reversal keeps every level twofold, so no band's spins are split."], "structure": {"origin_choice": 2, "cell": {"a": 5.615, "c": 12.761}, "sites": [["Ba", "4a", 0, 0.25, 0.125], ["Mo", "4b", 0, 0.25, 0.625], ["O", "16f", 0.1209, 0.0177, 0.7025]], "relaxed_in": "r²SCAN", "starting_structure": "a measured one from the Crystallography Open Database"}, "values": {"band_gap_with_spin–orbit_coupling_in_r²SCAN_in_eV": 4.5, "split-off_energy_of_the_valence_edge_in_r²SCAN_in_eV": null, "spin_splitting_at_the_valence_edge_in_r²SCAN_in_meV": 0, "linear_coefficient_of_the_valence_edge's_spin_splitting_in_r²SCAN_in_eV_Å": 0, "share_of_Rashba's_pattern_in_the_valence_edge's_spins_in_r²SCAN_in_%": 0, "share_of_the_valence_edge's_spins_on_one_axis_in_r²SCAN_in_%": null, "overall_share_of_the_valence_edge's_spins_on_one_axis_in_r²SCAN_in_%": null, "split-off_energy_of_the_conduction_edge_in_r²SCAN_in_eV": null, "spin_splitting_at_the_conduction_edge_in_r²SCAN_in_meV": 0, "linear_coefficient_of_the_conduction_edge's_spin_splitting_in_r²SCAN_in_eV_Å": 0, "share_of_Rashba's_pattern_in_the_conduction_edge's_spins_in_r²SCAN_in_%": 0, "share_of_the_conduction_edge's_spins_on_one_axis_in_r²SCAN_in_%": null, "overall_share_of_the_conduction_edge's_spins_on_one_axis_in_r²SCAN_in_%": null, "valley_splitting_of_the_valence_edge_in_r²SCAN_in_meV": 0}, "notes_on_the_results": {"notes": ["Band gap with the coupling: 4.50 eV, direct, at Γ, against 4.51 eV without it.", "Without the coupling, neither edge is a threefold level that lies clear of the other bands, so no split-off energy is given."]}, "run_times": {"this_calculation": ["r²SCAN+SOC single point with band energies (12 atoms, 4×4×4 k-mesh, with a search for the band edges over many further k-points): 73 s on 16 vCPUs (Intel Xeon)."]}}